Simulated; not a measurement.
{"formula": "KNa4GeAs3", "space_group": "Pnma", "property": "electric field gradients and quadrupole couplings", "method": {"name": "r²SCAN+rVV10", "program": "dft", "known_error": "In our tests on 74 crystals, 83 quadrupole couplings of various elements lay typically 10% from the measured ones, and within 25% four times in five, though small ones can be far off."}, "notes": ["The gradients are for atoms at rest. Vzz is the tensor's principal value of largest size. A coupling is the size of eQVzz/h, for the isotope's tabulated quadrupole moment Q (Stone, IAEA, INDC(NDS)-0833, 2021). A site's number counts its element's sites in the structure's order."], "caution": "Some of these results are doubtful; see the notes after them.", "values": {"sites": {"K": {"Vzz_1e21_V_per_m2": -0.82, "asymmetry": 0.38, "isotope": "39K", "quadrupole_coupling_size_MHz": 1.19, "highest_NQR_line_MHz": 0.611}, "Na1": {"Vzz_1e21_V_per_m2": 0.25, "asymmetry": 0.73, "isotope": "23Na", "quadrupole_coupling_size_MHz": 0.634, "highest_NQR_line_MHz": 0.344}, "Na2": {"Vzz_1e21_V_per_m2": 0.43, "asymmetry": 0.57, "isotope": "23Na", "quadrupole_coupling_size_MHz": 1.09, "highest_NQR_line_MHz": 0.574}, "Na3": {"Vzz_1e21_V_per_m2": -0.35, "asymmetry": 0.93, "isotope": "23Na", "quadrupole_coupling_size_MHz": 0.88, "highest_NQR_line_MHz": 0.499}, "Na4": {"Vzz_1e21_V_per_m2": 0.35, "asymmetry": 0.77, "isotope": "23Na", "quadrupole_coupling_size_MHz": 0.881, "highest_NQR_line_MHz": 0.482}, "Ge": {"Vzz_1e21_V_per_m2": 13.6, "asymmetry": 0.15, "isotope": "73Ge", "quadrupole_coupling_size_MHz": 64.7, "highest_NQR_line_MHz": 10.8}, "As1": {"Vzz_1e21_V_per_m2": -17.3, "asymmetry": 0.96, "Vzz_axis": "along c", "isotope": "75As", "quadrupole_coupling_size_MHz": 130, "highest_NQR_line_MHz": 74.2}, "As2": {"Vzz_1e21_V_per_m2": 18.4, "asymmetry": 0.8, "Vzz_axis": "towards a neighbouring Ge", "isotope": "75As", "quadrupole_coupling_size_MHz": 139, "highest_NQR_line_MHz": 76.3}, "As3": {"Vzz_1e21_V_per_m2": 17.8, "asymmetry": 0.85, "Vzz_axis": "towards a neighbouring Ge", "isotope": "75As", "quadrupole_coupling_size_MHz": 134, "highest_NQR_line_MHz": 74.6}}}, "structure": {"cell": {"a": 15.077, "b": 4.715, "c": 13.05}, "sites": [["K", "4c", 0.0164, 0.25, 0.1281], ["Na", "4c", 0.0631, 0.25, 0.4273], ["Na", "4c", 0.0796, 0.25, 0.69], ["Na", "4c", 0.2576, 0.25, 0.2641], ["Na", "4c", 0.2867, 0.25, 0.559], ["Ge", "4c", 0.2941, 0.25, 0.9152], ["As", "4c", 0.14, 0.25, 0.908], ["As", "4c", 0.3658, 0.25, 0.075], ["As", "4c", 0.3824, 0.25, 0.7674]], "relaxed_in": "r²SCAN+rVV10", "starting_structure": "a measured one from the Crystallography Open Database"}, "ground_state": {"method": "r²SCAN+rVV10", "program": "dft", "energy_above_hull_meV_per_atom": 0, "magnetic_order": "none"}, "notes_on_the_results": {"notes": ["By Löwdin's projections, As1's p orbital along the axis of Vzz holds 1.67 electrons, and the two across it 1.30 each on average; As2's p orbital along the axis of Vzz holds 1.14 electrons, and the two across it 1.61 each on average; As3's p orbital along the axis of Vzz holds 1.13 electrons, and the two across it 1.59 each on average. These counts move charge from anions to cations, so they compare only between sites with like neighbours, and to about 0.03 electron. In our tests such counts followed large changes of a gradient, but not always those of about 10%.", "Where the asymmetry is near 1, Vzz's sign and axis say little.", "The remaining notes are on the crystal's structure and ground state.", "At its size, the gap in r²SCAN+rVV10 is typically 20 to 40% too narrow, by our tests, and can be under half the real one."]}, "run_times": {"this_property": ["r²SCAN+rVV10 single point with electric field gradients (36 atoms, 60 k-points): 43 s on 16 vCPUs (Intel Xeon).", "r²SCAN+rVV10 single point (36 atoms, 60 k-points): 78 s on 16 vCPUs (Intel Xeon).", "Together these used 32 vCPU-minutes."]}}